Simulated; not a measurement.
{"formula": "TiV6Ga", "space_group": "Amm2", "property": "electric field gradients and quadrupole couplings", "method": {"name": "r²SCAN", "program": "dft", "known_error": "In our tests on 74 crystals, none a known magnet or with a U, 83 quadrupole couplings lay typically 10% from the measured ones, but small ones can be far off, and in four salts with nearly degenerate d orbitals Fe's Mössbauer splittings were mostly 1.6 to 3 times too large."}, "notes": ["The gradients are for atoms at rest. Vzz is the tensor's principal value of largest size. A coupling is the size of eQVzz/h, for the isotope's tabulated quadrupole moment Q (Stone, IAEA, INDC(NDS)-0833, 2021). A site's number counts its element's sites in the structure's order.", "The gradients are those of the magnetic state, whose order, uneven filling of the orbitals or slight distortion can give a site a gradient or an asymmetry that the structure's symmetry forbids. Where it makes a site's atoms differ, the largest is given. An NQR line leaves out the hyperfine field of that order, which would split it.", "The remaining notes are on the crystal's structure and ground state.", "r²SCAN can give a metal moments that are too large, or that the real one lacks, and can choose the wrong order."], "caution": "Some of these results are doubtful; see the notes after them.", "values": {"sites": {"Ti": {"Vzz_1e21_V_per_m2": 2.32, "asymmetry": 0.67, "isotope": "49Ti", "quadrupole_coupling_size_MHz": 13.8, "highest_NQR_line_MHz": 2.83}, "V1": {"Vzz_1e21_V_per_m2": -1.87, "asymmetry": 0.04, "isotope": "51V", "quadrupole_coupling_size_MHz": 2.36, "highest_NQR_line_MHz": 0.505}, "V2": {"Vzz_1e21_V_per_m2": 5.38, "asymmetry": 0.25, "isotope": "51V", "quadrupole_coupling_size_MHz": 6.76, "highest_NQR_line_MHz": 1.44}, "V3": {"Vzz_1e21_V_per_m2": -1.49, "asymmetry": 0.38, "isotope": "51V", "quadrupole_coupling_size_MHz": 1.87, "highest_NQR_line_MHz": 0.395}, "V4": {"Vzz_1e21_V_per_m2": 2.11, "asymmetry": 0.81, "isotope": "51V", "quadrupole_coupling_size_MHz": 2.66, "highest_NQR_line_MHz": 0.53}, "Ga": {"Vzz_1e21_V_per_m2": -2.65, "asymmetry": 0.08, "Vzz_axis": "along c", "isotope": "69Ga", "quadrupole_coupling_size_MHz": 11.0, "highest_NQR_line_MHz": 5.49}}}, "structure": {"cell": {"a": 4.237, "b": 6.14, "c": 8.681}, "sites": [["Ti", "2a", 0, 0, 0], ["V", "2a", 0, 0, 0.4884], ["V", "2b", 0.5, 0, 0.7498], ["V", "4d", 0, 0.2244, 0.7461], ["V", "4e", 0.5, 0.2392, 0.4974], ["Ga", "2b", 0.5, 0, 0.2443]], "relaxed_in": "r²SCAN", "starting_structure": "a calculated one from the Alexandria database"}, "ground_state": {"method": "r²SCAN", "program": "dft", "energy_above_hull_meV_per_atom": 65, "magnetic_order": "antiferromagnetic"}, "notes_on_the_results": {"notes": ["By Löwdin's projections, Ga's p orbital along the axis of Vzz holds 1.04 electrons, and the two across it 1.00 each on average. These counts move charge from anions to cations, so they compare only between sites with like neighbours, and to about 0.03 electron. In our tests an imbalance of under 0.2 electron followed the gradient poorly.", "At Ti, V1, V2, V3 and V4, a coarser mesh of k-points may change the gradient by up to a quarter, or by 0.04 × 10²¹ V/m² where it is small.", "Where the asymmetry is near 1, Vzz's sign and axis say little."]}, "run_times": {"this_property": ["r²SCAN single point with electric field gradients, 2 runs (8 atoms, spin-polarised): 3.1 min (1,728 k-points) and 6.2 min (3,600 k-points) on 16 vCPUs (AMD EPYC).", "r²SCAN single point (8 atoms, 768 k-points, spin-polarised): 1.8 min on 16 vCPUs (AMD EPYC).", "Together these used 3.0 vCPU-hours."]}}